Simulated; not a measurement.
{"formula": "La2Al4O9", "space_group": "Pbam", "property": "lattice thermal conductivity", "of": {"temperature_K": 300}, "method": {"name": "harmonic phonons by finite displacements in r²SCAN", "program": "Our DFT code for the forces and phonopy 4.13 for the interpolation, with our own scripts for the force constants and sums", "known_error": "In our tests of r²SCAN, 11 of 136 crystals with a measured structure had an imaginary mode, and in 7 crystals whose lowest mode was at 20i to 73i cm⁻¹, VASP's lay within 9 cm⁻¹ of it."}, "notes": ["The remaining notes are on the crystal's structure and ground state.", "The gap in r²SCAN is typically 20 to 30% too narrow, by our tests."], "caution": "Some of these results are doubtful; see the notes after them.", "structure": {"cell": {"a": 7.639, "b": 8.395, "c": 5.666}, "sites": [["La", "4g", 0.1489, 0.325, 0], ["Al", "4e", 0, 0, 0.2588], ["Al", "4h", 0.1425, 0.6612, 0.5], ["O", "2d", 0, 0.5, 0.5], ["O", "4g", 0.1533, 0.0514, 0], ["O", "4h", 0.1479, 0.0727, 0.5], ["O", "8i", 0.103, 0.782, 0.2499]], "relaxed_in": "r²SCAN", "starting_structure": "a calculated one from the Materials Project"}, "values": {"conductivity_W_per_m_K": null}, "ground_state": {"method": "r²SCAN", "program": "our DFT code", "energy_above_hull_meV_per_atom": 115, "magnetic_order": "none"}, "notes_on_the_results": {"notes": ["No conductivity was calculated, since the Boltzmann equation needs every phonon to be real.", "There are imaginary modes at 8 of the 8 wavevectors that were calculated. The lowest calculated mode is 119i cm⁻¹ at Γ. It has 72% of its kinetic energy on O and 21% on La, and moves the atoms mostly along c. O moves furthest. So the crystal would distort at 0 K, unless zero-point motion prevents it. Heat can make such a structure stable, which harmonic phonons can't show."]}, "run_times": {"this_property": ["Our DFT code, r²SCAN single point (30 atoms, 32 k-points): 22 s on 4 vCPUs (AMD EPYC).", "Our DFT code, r²SCAN single point, 121 runs: from 10 s (30 atoms, 32 k-points) to 45 s (60 atoms, 16 k-points) on 16 vCPUs (AMD EPYC), summing to 47 min.", "Our DFT code, r²SCAN DFPT permittivity and Born charges with their ground state (30 atoms, 24 k-points, further k-points of its own for the field's response): 3 s on one H100 GPU.", "phonopy, phonon spectrum and thermal properties from given force constants (30 atoms): 15 s on 4 vCPUs (Intel Xeon).", "phonopy, phonon density of states from given force constants (30 atoms): 2 s on 4 vCPUs (Intel Xeon).", "Together these used 13 vCPU-hours and 3 s of an H100."]}}